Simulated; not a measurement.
{"formula": "SiC", "space_group": "R3m", "property": "piezoelectric response", "method": {"name": "r²SCAN, from the Berry phases and stresses of strained cells, the Born charges and the vibrations at Γ, at 0 K", "program": "dft", "known_error": "In our tests of r²SCAN on three crystals like wurtzite, d₃₃ was 2 to 20% from the measured one, and a soft crystal's coefficients, or those whose electrons' and atoms' parts largely cancel, can be much further off."}, "notes": ["The coefficients are the independent ones of one domain, in Voigt's notation, with x along a and y in the plane of a and b. e is for a held strain, and d for a free crystal. Both change sign in the inverted crystal.", "The remaining notes are on the crystal's structure and ground state.", "The gap in r²SCAN is typically 20 to 30% too narrow, by our tests."], "caution": "Some of these results are doubtful; see the notes after them.", "structure": {"cell": {"a": 3.078, "c": 128.413}, "sites": [["Si", "3a", 0, 0, 0], ["Si", "3a", 0, 0, 0.0392], ["Si", "3a", 0, 0, 0.0785], ["Si", "3a", 0, 0, 0.1569], ["Si", "3a", 0, 0, 0.1961], ["Si", "3a", 0, 0, 0.2745], ["Si", "3a", 0, 0, 0.3137], ["Si", "3a", 0, 0, 0.3922], ["Si", "3a", 0, 0, 0.451], ["Si", "3a", 0, 0, 0.5098], ["Si", "3a", 0, 0, 0.5686], ["Si", "3a", 0, 0, 0.6275], ["Si", "3a", 0, 0, 0.6863], ["Si", "3a", 0, 0, 0.7647], ["Si", "3a", 0, 0, 0.804], ["Si", "3a", 0, 0, 0.8824], ["Si", "3a", 0, 0, 0.9216], ["C", "3a", 0, 0, 0.0147], ["C", "3a", 0, 0, 0.0539], ["C", "3a", 0, 0, 0.0932], ["C", "3a", 0, 0, 0.1716], ["C", "3a", 0, 0, 0.2108], ["C", "3a", 0, 0, 0.2892], ["C", "3a", 0, 0, 0.3285], ["C", "3a", 0, 0, 0.4069], ["C", "3a", 0, 0, 0.4658], ["C", "3a", 0, 0, 0.5246], ["C", "3a", 0, 0, 0.5834], ["C", "3a", 0, 0, 0.6422], ["C", "3a", 0, 0, 0.701], ["C", "3a", 0, 0, 0.7794], ["C", "3a", 0, 0, 0.8187], ["C", "3a", 0, 0, 0.8971], ["C", "3a", 0, 0, 0.9363]], "relaxed_in": "r²SCAN", "starting_structure": "a calculated one from the Materials Project"}, "values": {"largest_longitudinal_e_C_per_m2": 0.05, "largest_longitudinal_d_pC_per_N": 0.1, "largest_shear_d_pC_per_N": 0.1, "size_of_hydrostatic_d_pC_per_N": 0.0, "largest_longitudinal_g_mV_m_per_N": 1.0, "largest_thickness_coupling_k2_percent": 0.0, "largest_shear_thickness_coupling_k2_percent": 0.0, "largest_clamped_film_e31f_C_per_m2": 0.01, "largest_harvesting_figure_GPa": 0.0, "e_C_per_m2": {"e15": 0.02, "e22": 0.0, "e31": -0.01, "e33": 0.05}, "d_pC_per_N": {"d15": 0.1, "d22": 0.0, "d31": 0.0, "d33": 0.1}, "elastic_constants_GPa": {"C11": 524, "C12": 110, "C13": 51.8, "C33": 576, "C44": 174, "C14": 3.2}}, "ground_state": {"method": "r²SCAN", "program": "dft", "energy_above_hull_meV_per_atom": 0, "magnetic_order": "none"}, "notes_on_the_results": {"notes": ["The longitudinal e is largest in size along c, at +0.05 C/m². Of that, −0.94 comes from the electrons with the atoms held, and +0.99 from the atoms' shifts, which follow the vibration at 789 cm⁻¹ (70% C and 30% Si, by kinetic energy).", "A plate's most nearly longitudinal thickness vibration has a coupling k² of under 0.1%, however the plate is cut. A shear thickness vibration's k² is under 0.1% in any cut.", "In a film that its substrate holds in the plane, the transverse coefficient e₃₁,f, which is the charge on its faces for a stretch in the plane, is up to 0.01 C/m² in size, with the film's normal along (x, y, z) = (0.13, 0.00, 0.99). The harvesting figure e₃₁,f²/ε is under 0.1 GPa.", "In size, the largest longitudinal d is 0.1 pC/N, along c. The largest voltage coefficient g of a plate with electrodes on its faces, which is d over the free crystal's permittivity, both along its normal, is 1.0 mV m/N, along c. The largest shear coefficient of any cut is 0.1 pC/N in size, with the field along a, and the shear in a plane that contains the field. The hydrostatic coefficient, which is the polarisation that an equal pressure on all sides gives, is 0.0 pC/N in size. For a field along the polar axis, in whichever sense gives the larger result, the least of the three principal strain coefficients is 0.0 pC/N. That is no further from zero than its error of 0.8 pC/N, so its sign isn't settled.", "No total e here reaches 0.1 C/m², and two programs' values can differ by 0.02 C/m², so e and the figures that follow from it are rough."]}, "run_times": {"this_property": ["r²SCAN DFPT Γ-point phonons, permittivity and Born charges with their ground state (34 atoms, 64 k-points, further k-points of its own for the field's response): 2.7 min on 16 vCPUs (AMD EPYC).", "r²SCAN single point with Berry-phase polarisation, 5 runs (34 atoms, 8×8×8 k-mesh): 24 to 48 s each on 16 vCPUs (AMD EPYC), summing to 3.1 min.", "Together these used 93 vCPU-minutes."]}}